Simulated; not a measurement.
{"formula": "Ca2Ir3ZnAl4", "space_group": "P-4m2", "property": "Bader charges", "method": {"name": "r²SCAN, with Bader's analysis of the density", "program": "our DFT code", "known_error": "In our tests on over 100 crystals, our DFT code's and VASP's mean charges of an element differed by 0.01 e in the median, and by about 0.3 e at most, in perchlorates, where our DFT code's match a calculation with all the electrons."}, "notes": ["Sites are numbered by element in the order of the structure's list, and are given only where an element's atoms differ by 0.05 e or more.", "A Bader charge is not an oxidation state: in a salt it's usually smaller, and in an alloy it also counts how the atoms share the space.", "Our own script averages the atoms' charges, and gives any maximum of the density on a bond between two like atoms of a non-metal or metalloid to those atoms.", "Electrons between the atoms, as in an electride, count as an atom's unless the density has a maximum there.", "The values leave out spin–orbit coupling."], "structure": {"cell": {"a": 4.116, "c": 10.724}, "sites": [["Ca", "2g", 0, 0.5, 0.2559], ["Ir", "1a", 0, 0, 0], ["Ir", "2g", 0, 0.5, 0.6337], ["Zn", "1b", 0.5, 0.5, 0], ["Al", "1c", 0.5, 0.5, 0.5], ["Al", "1d", 0, 0, 0.5], ["Al", "2g", 0, 0.5, 0.8664]], "relaxed_in": "r²SCAN", "starting_structure": "a calculated one from the Alexandria database"}, "values": {"mean_charges_e": {"Ca": 1.42, "Ir": -3.14, "Zn": -0.5, "Al": 1.77}, "charges_of_unlike_sites_e": {"Ir1": -2.63, "Ir2": -3.39, "Al1": 1.93, "Al2": 1.94, "Al3": 1.6}, "mean_basin_volumes_Å3": {"Ca": 13.3, "Ir": 35.1, "Zn": 18.6, "Al": 7.8}}, "ground_state": {"method": "r²SCAN", "program": "our DFT code", "energy_above_hull_meV_per_atom": 96, "magnetic_order": "none"}, "run_times": {"this_property": ["Our DFT code, r²SCAN single point with Bader charges (10 atoms, 486 k-points): 45 s on 4 vCPUs (Intel Xeon)."]}}